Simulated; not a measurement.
{"formula": "LiTaH4", "space_group": "P4/mmm", "property": "relaxed structure and formation energy", "method": {"name": "r²SCAN", "program": "dft", "known_error": "On compounds other than oxides and halides in our tests, it missed measured formation enthalpies by 0.06 eV per atom and volumes by 1.6% on average. Its competing phases and elements may have used any of our builds. Put on one zero, their energies agreed within 0.13 meV per atom in nine of ten, but about one magnetic run in fifty ended in another state."}, "notes": ["A learned potential took the relaxation's first steps, and DFT finished it. No distortion of lower symmetry was looked for, except any that an order of spins or orbitals brings, so the crystal may be unstable against one.", "The values with spin–orbit coupling rest on a further run, with no atom moved. All the others leave it out.", "The hull is built from a list of measured and predicted phases of these elements, in the same method. Most of those were relaxed by a learned potential and then loosely by DFT, which in a few left the potential's cell as it was.", "In our tests the cohesive energies of 22 transition metals missed by 0.4 eV per atom on average, and a compound carries its elements' errors in proportion.", "The states at the Fermi level are averaged over about 0.1 eV.", "The formation energy leaves out zero-point energy, which matters with so much hydrogen.", "The formation energy is relative to bcc Li, bcc Ta and H₂ molecules.", "Our list of phases has no other structure of this formula, so none was compared."], "structure": {"cell": {"a": 2.993, "c": 5.004}, "sites": [["Li", "1a", 0, 0, 0], ["Ta", "1d", 0.5, 0.5, 0.5], ["H", "4i", 0, 0.5, 0.2569]], "relaxed_in": "r²SCAN", "before_relaxation": {"source": "a calculated one from the Alexandria database", "space_group": "P4/mmm", "cell": {"a": 2.989, "c": 5.006}, "sites": [["Li", "1a", 0, 0, 0], ["Ta", "1d", 0.5, 0.5, 0.5], ["H", "4i", 0, 0.5, 0.2534]]}}, "values": {"formation_energy_eV_per_atom": -0.277, "energy_above_hull_meV_per_atom": 0, "cohesive_energy_eV_per_atom": 3.42, "band_gap_eV": 0.0, "states_at_fermi_level_per_eV_per_atom": 0.06, "unenhanced_sommerfeld_coefficient_mJ_per_K2_per_mol_of_atoms": 0.13, "density_g_per_cm3": 7.11, "volume_Å3_per_atom": 7.47, "magnetic_order": "none", "formation_energy_with_spin_orbit_eV_per_atom": -0.276, "band_gap_with_spin_orbit_eV": 0.0, "states_at_fermi_level_with_spin_orbit_per_eV_per_atom": 0.05, "dimensions_of_bonding": 3, "is_polar": false, "nearest_neighbours_Å": {"Ta–H": 1.93, "Li–H": 1.97}, "neighbours": {"Li": "8 H at 1.97 Å [LiH₈ cube]", "Ta": "8 H at 1.93 Å [TaH₈ cube]", "H": "2 Ta at 1.93 Å and 2 Li at 1.97 Å"}, "shortest_distances_of_other_pairs_Å": {"Li–Li": 2.99, "Ta–Ta": 2.99, "Li–Ta": 3.28}, "lowest_mixture_of_other_formulas": [{"formula": "LiTa2H6", "space_group": "Immm", "share_of_atoms": 0.75, "formation_energy_eV_per_atom": -0.244, "structure_is_by_analogy": true}, {"formula": "LiH", "space_group": "Fm-3m", "share_of_atoms": 0.167, "formation_energy_eV_per_atom": -0.468, "structure_is_from": "the Materials Project"}, {"formula": "H2", "share_of_atoms": 0.083}], "energy_above_that_mixture_meV_per_atom": -16}, "notes_on_the_results": {"notes": ["Through its 8 H, Li shares edges with 4 Li and 8 Ta. Through its 8 H, Ta shares edges with 8 Li and 4 Ta.", "The relaxed crystal is itself among the listed phases, one from Alexandria.", "No moments survive from a start with parallel spins.", "Its electrons could fill whole bands, but these overlap the next by at least 1.64 eV."]}, "run_times": {"relaxation_and_ground_state": ["The learned potential PET-MAD, first guess at the structure, which DFT may not use (6 atoms): 21 s on 4 vCPUs (AMD EPYC).", "r²SCAN single point, 4 runs (6 atoms): from 5 s (192 k-points, spin-polarised) to 9 s (1,960 k-points) on 4 vCPUs (Intel Xeon), summing to 26 s.", "r²SCAN relaxation (6 atoms, 864 k-points, 7 steps): 11 s on 4 vCPUs (Intel Xeon).", "r²SCAN relaxation (6 atoms, 1,960 k-points, 4 steps): 6 s on 16 vCPUs (Intel Xeon).", "r²SCAN single point with band energies (6 atoms, 968 k-points, bands at 403 k-points): 5 s on 4 vCPUs (Intel Xeon).", "r²SCAN single point with density of states (6 atoms, 432 k-points, 3,456-point k-mesh for the density of states): 10 s on 4 vCPUs (Intel Xeon).", "r²SCAN+SOC single point with density of states (6 atoms, 432 k-points, 3,456-point k-mesh for the density of states): 12 s on 16 vCPUs (Intel Xeon).", "Together these used 9.7 vCPU-minutes."]}}